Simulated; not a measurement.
{"formula": "CuInW2O8", "space_group": "C2/c", "property": "point defect", "of": {"defect": "W on In's site"}, "method": {"name": "HSE06 supercell at one k-point, with the atoms held where r²SCAN left them after a search in PBEsol, and corrected for its size", "program": "VASP 6.6.1, with our DFT code for the band gap and the permittivities, and pydefect 0.10.1 for the correction"}, "notes": ["Charges from +3 to −3 were calculated, in a supercell of 96 atoms whose images lie 9.9 Å apart. There, at one mean-value k-point, away from Γ, VASP relaxed 30 defect structures with PBEsol, and then, with r²SCAN, the best at each charge that the defect held. A relaxation stops, often at its first step in the second functional, once it is predicted to gain under 4 meV more in the first or 8 meV in the second, and that gain is counted. One that runs out of steps may have up to 50 meV left. The size correction (after Kumagai and Oba) uses a static permittivity of 14 to 22 by axis.", "Each charge's spin was chosen at a k-point that splits degenerate levels, and in PBEsol unless another came close there, so a higher one may be the true one. Only the nearest neighbours are listed, so longer bonds may be left out.", "The remaining notes are on the crystal's structure and ground state.", "r²SCAN puts Cu's and Ag's filled d levels too high, so such a compound's gap is typically 0.8 to 1.5 eV too narrow, and can close."], "caution": "Some of these results are doubtful; see the notes after them.", "structure": {"cell": {"a": 9.583, "b": 11.667, "c": 4.97, "beta": 91.46}, "sites": [["Cu", "4e", 0, 0.1554, 0.25], ["In", "4e", 0, 0.6619, 0.25], ["W", "8f", 0.2412, 0.0883, 0.7474], ["O", "8f", 0.1187, 0.1877, 0.5963], ["O", "8f", 0.1292, 0.3178, 0.1024], ["O", "8f", 0.1454, 0.4474, 0.5618], ["O", "8f", 0.1419, 0.0502, 0.0563]], "relaxed_in": "r²SCAN", "starting_structure": "a measured one from the Crystallography Open Database"}, "values": {"host_band_gap_eV": 1.68, "stable_charges": [3, 2, 1, 0], "transition_levels": [{"charges": "+3/+2", "above_valence_band_eV": 0.03, "below_conduction_band_eV": 1.65}, {"charges": "+2/+1", "above_valence_band_eV": 0.45, "below_conduction_band_eV": 1.23}, {"charges": "+1/0", "above_valence_band_eV": 0.94, "below_conduction_band_eV": 0.74}]}, "ground_state": {"method": "r²SCAN", "program": "our DFT code", "energy_above_hull_meV_per_atom": 0, "magnetic_order": "none"}, "notes_on_the_results": {"notes": ["VASP then ran HSE06 on eight of the defect's structures and on the perfect cell, with the atoms held. Those are the states that were stable in r²SCAN or might become so, with any other spin that lay lowest in PBEsol but that neither of the two could hold, and the hybrid hasn't tested any other charge. The valence-band top is the perfect cell's highest level, moved by r²SCAN's step from its k-point to the true top, and the gap of 1.7 eV is HSE06's by our DFT code. These values leave out spin–orbit coupling, which hardly changes the ground state's gap.", "As the Fermi level rises through the gap, the defect's charge goes from +3 to +2, then +1, then 0. (+3/+2) lies 0.03 eV above the valence-band top and 1.65 eV below the conduction-band bottom. (+2/+1) lies 0.45 eV above the valence-band top and 1.23 eV below the conduction-band bottom. (+1/0) lies 0.94 eV above the valence-band top and 0.74 eV below the conduction-band bottom. No negative state was found to be stable in the gap.", "Counting from the valence-band top, the study from r²SCAN's energies, in the same gap, has (+3/+2) at 0.40 eV; (+2/+1) at 0.67 eV; (+1/0) at 1.04 eV.", "At a charge of +3, it has 6 O at 1.88 to 2.04 Å, where In had 6 O at 2.12 to 2.24 Å. At a charge of +2, with one unpaired electron and 76% of the atoms' spin on one W, it has 6 O at 1.87 to 2.09 Å, where In had 6 O at 2.12 to 2.24 Å. At a charge of +1, with two unpaired electrons and 70% of the atoms' spin on one W, it has 6 O at 1.97 to 2.06 Å, where In had 6 O at 2.12 to 2.24 Å. At a charge of 0, with three unpaired electrons and 64% of the atoms' spin on one W, it has 6 O at 2.01 to 2.09 Å, where In had 6 O at 2.12 to 2.24 Å.", "At a charge of +3, HSE06 leaves a force of 0.9 eV/Å, net of any in the perfect cell, on an atom, so that state might gain up to some tenths of an eV by relaxing.", "Where W has a partly filled d or f shell, its levels are less sure, since its structures and spins come from semilocal functionals, and a hybrid too can misplace such a shell. That near the valence-band top, and at so high a charge, (+3/+2) may not lie in the gap at all, given the error of the correction for the cell's size."], "on_the_method": {"known_error": "This sort of defect wasn't checked systematically, but donors' levels deeper than 0.1 eV were 0.3 eV from measured ones on average, and anion vacancies' 0.5 eV."}}, "run_times": {"this_property": ["Our DFT code, r²SCAN single point (24 atoms, 36 k-points): 14 s on 4 vCPUs (AMD EPYC).", "Our DFT code, HSE06 single point with band energies (24 atoms, 54 k-points, bands at 4 k-points): 4.3 min on 16 vCPUs (AMD EPYC).", "Our DFT code, r²SCAN single point with band energies (24 atoms, 90 k-points, bands at 4 k-points): 10 s on 16 vCPUs (AMD EPYC).", "Our DFT code, r²SCAN DFPT Γ-point phonons, permittivity and Born charges with their ground state (24 atoms, 80 k-points, further k-points of its own for the field's response): 4.9 min on 16 vCPUs (AMD EPYC).", "pydefect, finite-size charge corrections, 41 runs: 2 to 4 s each on 4 vCPUs, summing to 91 s.", "Its runs, timed or not, include those on the perfect crystal, and the semilocal search for the defect's structures."]}}